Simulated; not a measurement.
{"formula": "PbV2O6", "space_group": "Pnma", "property": "spin–orbit splittings at the band edges", "method": {"name": "r²SCAN with spin–orbit coupling", "program": "dft", "known_error": "In our tests on 11 semiconductors with no atom heavier than tellurium, r²SCAN's split-off energies were typically 5% under the measured ones (in Carrier and Wei, arXiv:cond-mat/0403409), while its gaps are usually too narrow, and its spin splittings have had only one test against measurement (Sakano et al., arXiv:1205.3005)."}, "notes": ["The bands, and so the gap, were made self-consistent with spin–orbit coupling, with no atom moved.", "The crystal has an inversion, which with time reversal keeps every level twofold, so no band's spins are split.", "Coordinates of k are in the reciprocal axes of the conventional cell.", "The remaining notes are on the crystal's structure and ground state.", "A real form can lie above another if it is made at high pressure or temperature. DFT can also misrank two forms, as r²SCAN puts rutile above anatase, and hcp Co above bcc.", "In our tests on thirteen oxides of pentavalent V, the gap in r²SCAN was from 13% narrower than the measured one to 30% wider, and more often wider."], "caution": "The crystal's structure or ground state is in some doubt; see the notes after the results.", "structure": {"cell": {"a": 9.771, "b": 3.628, "c": 12.876}, "sites": [["Pb", "4c", 0.1319, 0.25, 0.1171], ["V", "4c", 0.0052, 0.25, 0.6318], ["V", "4c", 0.2396, 0.25, 0.4053], ["O", "4c", 0.0317, 0.25, 0.4041], ["O", "4c", 0.1726, 0.25, 0.6049], ["O", "4c", 0.2783, 0.25, 0.2842], ["O", "4c", 0.3113, 0.25, 0.928], ["O", "4c", 0.3904, 0.25, 0.4723], ["O", "4c", 0.4811, 0.25, 0.7419]], "relaxed_in": "r²SCAN", "starting_structure": "a calculated one from the Materials Project"}, "values": {"r²SCAN_gap_without_the_coupling_eV": 2.39, "r²SCAN_gap_with_the_coupling_eV": 2.34, "valence_top_at": "Γ", "conduction_bottom_at": "near k = (0, 0.47, 0)", "valence_spin_splitting_meV": 0, "valence_spin_splitting_coefficient_α_eV_Å": 0, "conduction_spin_splitting_meV": 0, "conduction_spin_splitting_coefficient_α_eV_Å": 0}, "measured": ["Measured: band gap 2.6 eV."], "ground_state": {"method": "r²SCAN", "program": "dft", "energy_above_hull_meV_per_atom": 11, "magnetic_order": "none"}, "notes_on_the_results": {"notes": ["Without the coupling, neither edge is a threefold level that lies clear of the other bands, so no split-off energy is given.", "The remaining notes are on the crystal's structure and ground state.", "Another structure of this formula, one from the Materials Project in space group C2/m, lies 7 meV per atom below the crystal."]}, "run_times": {"this_property": ["r²SCAN+SOC single point with band energies (36 atoms, 20 k-points, with a search for the band edges over many further k-points): 40 s on 16 vCPUs (Intel Xeon)."]}}